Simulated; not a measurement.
{"material": "amorphous Ge₁₈Te₆₆Se₁₆", "nominal_atomic_percent": {"Ge": 18.0, "Se": 16.0, "Te": 66.0}, "how_its_cells_were_made": "A learned potential (a NEP) cooled 6 melts of about 100 atoms (starting temperature 1200 K) at 0.7 K/ps, under 0.3 GPa, and another, PET-MAD, annealed them. VASP, in r²SCAN+rVV10 without spin, then relaxed each glass's atoms and volume at 0 K. The melts were cooled under a load, which was chosen to bring six trial glasses near their measured densities. So fast a quench leaves more disorder than a real glass has, and the composition may really crystallise or unmix.", "cell": "Number 4 of 6. One cell's values scatter about the glass's.", "atoms_in_the_cell": {"Ge": 18, "Se": 16, "Te": 66}, "structure": {"method": "A learned potential's quench, last relaxed in r²SCAN+rVV10 by our DFT code.", "cubic_cell_side_angstrom": 15.074, "positions_angstrom": {"Ge": [[0.52, 11.24, 6.8], [4.53, 8.55, 3.23], [4.29, 4.3, 7.14], [11.93, 6.11, 11.55], [3.81, 3.54, 10.91], [9.53, 14.42, 4.38], [13.96, 10.0, 9.97], [5.97, 7.6, 6.34], [8.64, 3.66, 13.27], [3.63, 13.25, 8.72], [5.09, 6.64, 9.72], [12.82, 8.3, 2.42], [4.48, 10.04, 10.44], [8.53, 6.12, 4.08], [12.22, 9.13, 13.64], [11.54, 11.81, 3.89], [10.15, 5.83, 0.91], [1.02, 8.43, 4.5]], "Se": [[6.83, 5.0, 13.86], [2.26, 10.12, 5.65], [2.8, 7.03, 3.73], [14.9, 9.42, 2.63], [9.02, 4.35, 2.63], [1.16, 12.82, 3.14], [9.1, 12.12, 4.04], [5.73, 9.56, 5.02], [3.48, 5.98, 11.28], [12.47, 6.76, 13.77], [3.99, 7.39, 7.71], [11.72, 14.83, 3.44], [4.46, 10.91, 8.23], [6.3, 8.49, 10.59], [11.67, 9.69, 0.81], [10.62, 3.74, 14.54]], "Te": [[14.66, 13.32, 1.27], [9.1, 2.71, 6.46], [1.89, 3.13, 13.04], [13.48, 9.67, 6.68], [10.31, 13.6, 9.95], [4.94, 11.76, 12.34], [0.2, 0.97, 1.08], [7.67, 0.81, 3.39], [11.12, 13.22, 13.99], [8.83, 8.42, 2.84], [10.07, 9.59, 12.11], [11.31, 3.59, 4.99], [13.47, 4.07, 11.08], [10.78, 1.04, 11.84], [7.44, 12.6, 11.38], [11.14, 8.99, 4.37], [4.64, 13.25, 4.45], [12.07, 12.38, 6.63], [1.99, 3.83, 8.83], [10.05, 11.36, 8.23], [0.38, 4.92, 1.23], [6.38, 4.55, 8.92], [5.59, 8.57, 14.26], [14.67, 6.98, 6.04], [13.31, 1.11, 14.26], [0.78, 8.18, 9.35], [3.57, 0.1, 10.82], [5.94, 7.07, 1.54], [0.22, 5.4, 13.04], [8.47, 7.14, 13.31], [0.11, 13.48, 5.39], [1.08, 1.18, 8.59], [14.21, 1.42, 6.58], [8.83, 11.56, 13.97], [8.23, 8.11, 7.5], [6.4, 13.48, 8.63], [9.43, 5.19, 11.13], [13.07, 3.92, 7.11], [8.58, 0.25, 0.89], [12.32, 12.44, 11.62], [2.96, 9.13, 14.81], [6.06, 5.53, 4.73], [9.81, 6.07, 6.38], [3.16, 14.76, 6.3], [6.2, 11.62, 1.78], [0.8, 12.39, 9.13], [9.7, 0.04, 6.86], [11.73, 8.16, 9.95], [7.93, 1.27, 12.47], [5.32, 1.67, 6.66], [1.54, 14.01, 12.29], [6.44, 1.16, 9.19], [5.1, 1.48, 13.59], [4.0, 0.27, 2.4], [3.59, 10.71, 2.01], [14.81, 1.02, 11.8], [11.06, 1.47, 1.56], [0.86, 4.14, 4.0], [5.58, 13.94, 0.2], [4.75, 2.78, 1.06], [2.22, 9.24, 11.45], [12.73, 5.68, 2.26], [14.39, 10.24, 12.8], [10.92, 2.9, 9.79], [3.25, 2.78, 3.99], [3.16, 4.89, 15.03]]}}, "density": {"method": "The volume that VASP's r²SCAN+rVV10 gave after the learned potential's quench.", "known_error": "It was about 4% under the measured density in 32 chalcogenide glasses and films.", "g_per_cm3": 5.33}, "thermal_conductivity": {"method": "Calculated by the harmonic theory of Allen and Feldman, in r²SCAN+rVV10 without spin, by our plane-wave PAW DFT code. That relaxed the cell's atoms again at its volume, to 0.003 eV/Å, and found its force constants by perturbation theory, at 300 eV and Γ. They were interpolated to 4×4×4 wavevectors. The long-ranged forces of the Born charges are left out in this cell, where the filled and empty levels at that k-point, which may be a defect's, lie within 0.5 eV, and the levels there are smeared by 0.05 eV. A mode's diffusivity sums its couplings to the others by the heat flux, and we gave that sum's delta function a Gaussian's standard deviation of 0.28 meV, which is four spacings of the lower half of the modes. The modes have Bose–Einstein statistics, and the structure is frozen at every temperature. Anharmonicity, the long free paths of sound waves, any electrons' heat and a film's interfaces are left out.", "known_error": "It usually reads low, and it failed its check on changes. For about 35 chalcogenide glasses and films at room temperature, it gave a median of about 0.75 of the measured value, and 0.6 to 1.15 for eight in ten. Most bulk selenides read about 0.7, as did Ge₂Sb₂Te₅, the best-measured film, while one laboratory's films and two Te-rich glasses mostly read high. It followed the changes among bulk Ge–Ga–Se glasses, but among like tellurides it did worse than assuming none. Other temperatures are unchecked, and many such glasses soften or crystallise below 600 K.", "at_300_k_w_per_m_k": 0.135, "along_x_y_and_z_at_300_k_w_per_m_k": [0.137, 0.136, 0.131], "by_temperature_w_per_m_k": {"100 K": 0.127, "150 K": 0.132, "200 K": 0.134, "250 K": 0.134, "300 K": 0.135, "400 K": 0.135, "500 K": 0.136, "600 K": 0.136}}, "run_times": ["r²SCAN+rVV10 relaxation, perturbation theory and Allen–Feldman sums in our DFT code (100 atoms): 3,297 s on 16 vCPUs (AMD EPYC)."]}